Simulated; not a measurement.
{"formula": "Y3Co3Zn", "space_group": "Cmcm", "property": "altermagnetism and spin splitting", "method": {"name": "r²SCAN", "program": "dft", "known_error": "Its classing of a given order agreed with a second analysis for all 137 antiferromagnets in our tests, so it is as sure as the calculated order and structure."}, "notes": ["These values belong to the calculated collinear order, which may well not be the real one, and another order would have others.", "The remaining notes are on the crystal's structure and ground state.", "r²SCAN puts the magnetic metals Cr, Fe and Co too low in energy beside many of their compounds, so one that has been made can seem unstable, most of all where that element is among its competing phases.", "r²SCAN can give a metal moments that are too large, or that the real one lacks, and can choose the wrong order."], "values": {"is_altermagnet": false, "largest_spin_moment_within_a_sphere_μB": 1.42}, "structure": {"cell": {"a": 4.338, "b": 9.97, "c": 12.381}, "sites": [["Y", "4c", 0, -0.0128, 0.25], ["Y", "8f", 0, 0.2773, 0.1058], ["Co", "4c", 0, 0.6772, 0.25], ["Co", "8f", 0, 0.4317, 0.5861], ["Zn", "4a", 0, 0, 0]], "relaxed_in": "r²SCAN", "starting_structure": "a calculated one from the Alexandria database"}, "ground_state": {"method": "r²SCAN", "program": "dft", "energy_above_hull_meV_per_atom": 37, "magnetic_order": "antiferromagnetic"}, "notes_on_the_results": {"notes": ["In the calculated order, spins are parallel out to 4.34 Å, and opposed in all of the Co2–Co2 pairs at 4.73 Å and in none of the Co1–Co2 pairs at 4.83 Å. An element's sites are numbered as they come in the structure. The real crystal's pattern can be another.", "It isn't an altermagnet, since a translation takes one spin's atoms to the other's, which makes the two spins' bands the same at every k-point. None of the orders that were searched is one."]}}